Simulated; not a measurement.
{"formula": "C17H17ClN2O2", "space_group": "Pc", "property": "Bader charges", "method": {"name": "r²SCAN+rVV10, with Bader's analysis of the density", "program": "our DFT code", "known_error": "In our tests on over 100 crystals, our DFT code's and VASP's mean charges of an element differed by 0.01 e in the median, and by about 0.3 e at most, in perchlorates, where our DFT code's match a calculation with all the electrons."}, "notes": ["Sites are numbered by element in the order of the structure's list, and are given only where an element's atoms differ by 0.05 e or more.", "A Bader charge is not an oxidation state: in a salt it's usually smaller, and in an alloy it also counts how the atoms share the space.", "Our own script averages the atoms' charges, and gives any maximum of the density on a bond between two like atoms of a non-metal or metalloid to those atoms.", "The remaining notes are on the crystal's structure and ground state.", "In a crystal of molecules, the gap in r²SCAN+rVV10 was typically 35 to 45% narrower than by G₀W₀ in our tests."], "structure": {"cell": {"a": 17.599, "b": 6.815, "c": 6.089, "beta": 96.69}, "sites": [["C", "2a", 0, 0.1574, 0], ["C", "2a", 0.0144, 0.3175, 0.1717], ["C", "2a", 0.2355, 0.2864, 0.0492], ["C", "2a", 0.2456, 0.2169, 0.8391], ["C", "2a", 0.2988, 0.3214, 0.2017], ["C", "2a", 0.3177, 0.1836, 0.7797], ["C", "2a", 0.3725, 0.288, 0.1466], ["C", "2a", 0.3824, 0.2206, 0.9314], ["C", "2a", 0.4575, 0.2006, 0.8626], ["C", "2a", 0.5904, 0.2364, 0.9286], ["C", "2a", 0.6036, 0.317, 0.7252], ["C", "2a", 0.6527, 0.1679, 0.072], ["C", "2a", 0.6772, 0.3246, 0.6651], ["C", "2a", 0.7254, 0.1716, 1.0089], ["C", "2a", 0.7396, 0.25, 0.8041], ["C", "2a", 0.8179, 0.2531, 0.7422], ["C", "2a", 0.8355, 0.3071, 0.5161], ["H", "2a", 0.0315, 0.4543, 0.0979], ["H", "2a", 0.0507, 0.1298, 0.9171], ["H", "2a", 0.06, 0.2726, 0.299], ["H", "2a", 0.1785, 0.3139, 0.0925], ["H", "2a", 0.2918, 0.3771, 0.3647], ["H", "2a", 0.3252, 0.1315, 0.6154], ["H", "2a", 0.4613, 0.1632, 0.6894], ["H", "2a", 0.4796, 0.2913, 0.2204], ["H", "2a", 0.5563, 0.3793, 0.617], ["H", "2a", 0.6426, 0.1076, 0.2308], ["H", "2a", 0.6855, 0.3919, 0.5085], ["H", "2a", 0.773, 0.1134, 0.1177], ["H", "2a", 0.785, 0.3482, 0.4061], ["H", "2a", 0.863, 0.1825, 0.4441], ["H", "2a", 0.8762, 0.4285, 0.5258], ["H", "2a", 0.9632, 0.3455, 0.2518], ["H", "2a", 0.9821, 0.0208, 0.0724], ["O", "2a", 0.4327, 0.3209, 0.2975], ["O", "2a", 0.9429, 0.213, 0.8228], ["N", "2a", 0.5179, 0.2307, 1.0004], ["N", "2a", 0.8713, 0.205, 0.8966], ["Cl", "2a", 0.1661, 0.1795, 0.6458]], "relaxed_in": "r²SCAN+rVV10", "starting_structure": "a measured one from the Crystallography Open Database"}, "values": {"mean_charges_e": {"C": 0.16, "H": 0.09, "O": -0.98, "N": -0.99, "Cl": -0.27}, "charges_of_unlike_sites_e": {"C1": 0.46, "C2": -0.02, "C3": 0.01, "C4": 0.05, "C5": -0.01, "C6": 0.01, "C7": 0.6, "C8": 0.0, "C9": 0.69, "C10": 0.4, "C11": -0.04, "C12": -0.03, "C13": -0.04, "C14": -0.03, "C15": -0.02, "C16": 0.65, "C17": -0.03, "H1": 0.02, "H2": 0.03, "H3": 0.01, "H4": 0.09, "H5": 0.08, "H6": 0.09, "H7": 0.09, "H8": 0.63, "H9": 0.06, "H10": 0.07, "H11": 0.07, "H12": 0.09, "H13": 0.03, "H14": 0.06, "H15": 0.06, "H16": 0.03, "H17": 0.06, "O1": -1.21, "O2": -0.74, "N1": -1.34, "N2": -0.64}, "mean_basin_volumes_Å3": {"C": 9.8, "H": 6.0, "O": 15.3, "N": 14.8, "Cl": 30.9}}, "ground_state": {"method": "r²SCAN+rVV10", "program": "our DFT code", "energy_above_hull_meV_per_atom": 260, "magnetic_order": "none"}, "notes_on_the_results": {"notes": ["The remaining notes are on the crystal's structure and ground state.", "Its volume ends 8% smaller than in the measured structure from which it began. The calculation leaves out thermal and zero-point expansion."]}, "run_times": {"this_property": ["Our DFT code, r²SCAN+rVV10 single point with Bader charges (78 atoms, 60 k-points): 60 s on 16 vCPUs (Intel Xeon)."]}}